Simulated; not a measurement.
{"material": "GeBi₂Te₄ on Bi₂Te₂Se", "family": "stacked monolayers of unlike semiconductors", "design": {"first": "Bi2Te2Se", "second": "GeBi2Te4"}, "what": "The band offsets of one monolayer on another. The barrier for an electron is the second sheet's conduction edge less the first's, and for a hole the first's valence edge less the second's. Where a sheet's two faces are of different elements, the one named last faces the other sheet. A polar sheet's free structure may be given either way up. No sheet's stability was tested. Structures are Cartesian, in Å.", "method": "The programs are VASP 6.6.1 (our patched build r9) and our DFT code, both without spin polarisation. Each free sheet is relaxed in r²SCAN+rVV10 in VASP, within its structure type, after a rough relaxation in PBEsol. Its band edges against the vacuum are from HSE06 in VASP, plus a shift by spin–orbit coupling. Its r²SCAN edges, which are given for comparison, are also VASP's, without the coupling. For Bi₂Te₂Se, the spin–orbit shift is the difference between HSE06's bands with and without the coupling, in our DFT code. That sheet's bands are then interpolated onto a finer k-mesh, with the help of r²SCAN's bands with the coupling, also from our DFT code. For GeBi₂Te₄, the spin–orbit shift is the difference between HSE06's bands with and without the coupling, in our DFT code. That sheet's bands are then interpolated onto a finer k-mesh, with the help of r²SCAN's bands with the coupling, also from our DFT code. A slightly strained common cell gives the spacing, the binding and the dipole that joining makes, which is added to the offsets. The stack is relaxed in r²SCAN+rVV10 in VASP, with no dipole correction. Its binding and dipole are from single points in r²SCAN+rVV10 in our DFT code, with a dipole correction and without spin–orbit coupling. The common cell stands for a twisted or incommensurate stack, on which the spacing and binding depend. The sheets' mixing of states and screening of each other are left out, as are excitons, and an alloy is one ordered cell. The check against measurements used only VASP, with spin–orbit shifts from r²SCAN, so the steps in our DFT code are untested against measurement.", "check_against_measurements": {"summary": "No barrier for electrons was scored against a measurement in this family. Five between dichalcogenides of Mo, W or Pt were missed by 0.07 eV on average (Baranowski 2017, Li 2021, Catanzaro 2023, Zhao 2024, Zhang 2025). The one that was found for another sheet, from MoS₂ into BN, is converted from two measurements for holes that disagree (Xing 2020, Huberich 2026), and the calculation is 1.3 eV under their mean. The barrier for holes failed its check, mostly through doubtful measurements that it missed by up to 2.8 eV, as from WSe₂ into SnS₂ (Zribi 2019). It was 0.4 to 0.5 eV too small into BN from three dichalcogenides (Ulstrup 2019, Sushko 2020, Magorrian 2022), and 0.4 too large from MoSe₂ into PbI₂ (Xiao 2020). From WS₂ into GaS it is 0.97 eV, against 0.58 for stoichiometric GaS and 0.92 for a sulphur-poor film (Lu 2021). The least change below is a guess from those misses. No binding energy was checked.", "properties": {"barrier for electrons": {"bar": "unchecked", "least_change_taken_as_resolved": "0.6 eV"}}, "failed": {"barrier for holes": "an error in a change of 1.12 eV, against a bar of 0.35 and 1.07 for predicting no change, mostly through three doubtful measurements among nine"}}, "caution": "Some of these results are doubtful; see the notes after them.", "first": {"name": "Bi2Te2Se", "formula": "Bi2Te2Se", "structure_type": "five planes, like Bi₂Te₃", "edges_against_the_facing_vacuum_eV": {"r2SCAN": {"valence": -5.644, "conduction": -4.463}, "HSE06": {"valence": -5.813, "conduction": -4.451}, "HSE06_with_spin_orbit_shift": {"valence": -5.609, "conduction": -5.103}}, "edges_in_this_cell's_zone": ["0.14 Å⁻¹ from Γ", "Γ"], "gap_eV": 0.506, "least_direct_gap_eV": 0.747, "vacuum_rise_from_far_to_facing_side_eV": 0.0, "before_relaxing": {"symbols": ["Te", "Bi", "Se", "Bi", "Te"], "cell": [[4.5, 0.0, 0.0], [-2.25, 3.897114, 0.0], [0.0, 0.0, 19.19308]], "positions": [[0.0, 0.0, 7.0], [0.0, 2.598076, 8.5], [2.25, 1.299038, 9.59654], [0.0, 0.0, 10.69308], [0.0, 2.598076, 12.19308]]}, "relaxed": {"symbols": ["Te", "Bi", "Se", "Bi", "Te"], "cell": [[4.287766, 0.0, 0.0], [-2.143883, 3.713314, 0.0], [0.0, 0.0, 21.246226]], "positions": [[0.0, 0.0, 7.0], [0.0, 2.475543, 8.760946], [2.143883, 1.237771, 10.623113], [-0.0, 0.0, 12.48528], [0.0, 2.475543, 14.246226]]}}, "second": {"name": "GeBi2Te4", "formula": "GeBi2Te4", "structure_type": "seven planes, like GeBi₂Te₄", "edges_against_the_facing_vacuum_eV": {"r2SCAN": {"valence": -5.325, "conduction": -4.1}, "HSE06": {"valence": -5.469, "conduction": -4.064}, "HSE06_with_spin_orbit_shift": {"valence": -5.32, "conduction": -4.788}}, "edges_in_this_cell's_zone": ["0.39 Å⁻¹ from Γ", "Γ"], "gap_eV": 0.532, "least_direct_gap_eV": 0.641, "vacuum_rise_from_far_to_facing_side_eV": -0.0, "before_relaxing": {"symbols": ["Ge", "Te", "Te", "Bi", "Bi", "Te", "Te"], "cell": [[4.359044, 0.0, 0.0], [-2.179522, 3.775043, 0.0], [0.0, 0.0, 25.003277]], "positions": [[0.0, -0.0, 12.501639], [0.0, 2.516695, 10.839221], [2.179522, 1.258348, 14.164056], [2.179522, 1.258348, 8.738239], [0.0, 2.516695, 16.265038], [0.0, -0.0, 7.0], [0.0, -0.0, 18.003277]]}, "relaxed": {"symbols": ["Ge", "Te", "Te", "Bi", "Bi", "Te", "Te"], "cell": [[4.322099, 0.0, 0.0], [-2.161049, 3.743047, 0.0], [0.0, 0.0, 25.002492]], "positions": [[0.0, 0.0, 12.501247], [0.0, 2.495365, 10.846058], [2.161049, 1.247682, 14.156435], [2.161049, 1.247682, 8.742916], [-0.0, 2.495365, 16.259577], [0.0, 0.0, 7.000001], [0.0, 0.0, 18.002493]]}}, "alignment": "type II, with electrons in Bi₂Te₂Se and holes in GeBi₂Te₄, 0.24 eV apart", "barriers_from_first_into_second_eV": {"electron": 0.29, "hole": -0.265}, "stack": {"principal_strains": [[0.004, 0.004], [-0.004, -0.004]], "spacing_A": 3.588, "rigid_binding_meV_per_A2": 14.13, "rise_of_second_sheet_by_the_dipole_eV": -0.024, "before_relaxing": {"symbols": ["Te", "Bi", "Se", "Bi", "Te", "Te", "Bi", "Se", "Bi", "Te", "Te", "Bi", "Se", "Bi", "Te", "Te", "Bi", "Se", "Bi", "Te", "Te", "Bi", "Se", "Bi", "Te", "Te", "Bi", "Se", "Bi", "Te", "Te", "Bi", "Se", "Bi", "Te", "Ge", "Te", "Te", "Bi", "Bi", "Te", "Te", "Ge", "Te", "Te", "Bi", "Bi", "Te", "Te", "Ge", "Te", "Te", "Bi", "Bi", "Te", "Te", "Ge", "Te", "Te", "Bi", "Bi", "Te", "Te", "Ge", "Te", "Te", "Bi", "Bi", "Te", "Te", "Ge", "Te", "Te", "Bi", "Bi", "Te", "Te", "Ge", "Te", "Te", "Bi", "Bi", "Te", "Te"], "cell": [[11.389871, 0.0, 0.0], [-5.694936, 9.863917, 0.0], [0.0, 0.0, 35.830718]], "positions": [[7.32206, 1.409131, 7.0], [4.881373, 0.939421, 8.760946], [5.694936, 3.287972, 10.623113], [7.32206, 1.409131, 12.48528], [4.881373, 0.939421, 14.246226], [6.508497, 5.636524, 7.0], [4.06781, 5.166814, 8.760946], [4.881373, 7.515366, 10.623113], [6.508497, 5.636524, 12.48528], [4.06781, 5.166814, 14.246226], [3.254249, 2.818262, 7.0], [0.813562, 2.348552, 8.760946], [1.627124, 4.697103, 10.623113], [3.254249, 2.818262, 12.48528], [0.813562, 2.348552, 14.246226], [0.0, 0.0, 7.0], [3.254248, 9.394207, 8.760946], [9.762747, 1.878841, 10.623113], [0.0, 0.0, 12.48528], [3.254248, 9.394207, 14.246226], [2.440686, 7.045655, 7.0], [-1e-06, 6.575945, 8.760946], [0.813562, 8.924497, 10.623113], [2.440686, 7.045655, 12.48528], [-1e-06, 6.575945, 14.246226], [-0.813563, 4.227393, 7.0], [8.135622, 3.757683, 8.760946], [-2.440687, 6.106235, 10.623113], [-0.813563, 4.227393, 12.48528], [8.135622, 3.757683, 14.246226], [-1.627125, 8.454786, 7.0], [-4.067812, 7.985076, 8.760946], [2.440687, 0.46971, 10.623113], [-1.627125, 8.454786, 12.48528], [-4.067812, 7.985076, 14.246226], [8.445622, 2.988262, 23.329472], [6.818498, 1.10942, 24.984661], [6.004936, 3.457972, 21.674284], [6.004936, 3.457972, 27.087803], [6.818498, 1.10942, 19.571142], [8.445622, 2.988262, 28.830718], [8.445622, 2.988262, 17.828226], [5.191373, 5.806524, 23.329472], [3.564249, 3.927682, 24.984661], [2.750687, 6.276234, 21.674284], [2.750687, 6.276234, 27.087803], [3.564249, 3.927682, 19.571142], [5.191373, 5.806524, 28.830718], [5.191373, 5.806524, 17.828226], [4.377811, 1.579131, 23.329472], [-2.94425, 9.564206, 24.984661], [1.937125, 2.048841, 21.674284], [1.937125, 2.048841, 27.087803], [-2.94425, 9.564206, 19.571142], [4.377811, 1.579131, 28.830718], [4.377811, 1.579131, 17.828226], [1.937124, 8.624786, 23.329472], [0.31, 6.745944, 24.984661], [-0.503562, 9.094496, 21.674284], [-0.503562, 9.094496, 27.087803], [0.31, 6.745944, 19.571142], [1.937124, 8.624786, 28.830718], [1.937124, 8.624786, 17.828226], [1.123562, 4.397393, 23.329472], [-0.503562, 2.518551, 24.984661], [-1.317124, 4.867103, 21.674284], [-1.317124, 4.867103, 27.087803], [-0.503562, 2.518551, 19.571142], [1.123562, 4.397393, 28.830718], [1.123562, 4.397393, 17.828226], [0.31, 0.17, 23.329472], [4.37781, 8.155075, 24.984661], [9.259185, 0.63971, 21.674284], [9.259185, 0.63971, 27.087803], [4.37781, 8.155075, 19.571142], [0.31, 0.17, 28.830718], [0.31, 0.17, 17.828226], [-2.130687, 7.215655, 23.329472], [7.63206, 5.336813, 24.984661], [6.818498, 7.685365, 21.674284], [6.818498, 7.685365, 27.087803], [7.63206, 5.336813, 19.571142], [-2.130687, 7.215655, 28.830718], [-2.130687, 7.215655, 17.828226]]}, "relaxed": {"symbols": ["Te", "Bi", "Se", "Bi", "Te", "Te", "Bi", "Se", "Bi", "Te", "Te", "Bi", "Se", "Bi", "Te", "Te", "Bi", "Se", "Bi", "Te", "Te", "Bi", "Se", "Bi", "Te", "Te", "Bi", "Se", "Bi", "Te", "Te", "Bi", "Se", "Bi", "Te", "Ge", "Te", "Te", "Bi", "Bi", "Te", "Te", "Ge", "Te", "Te", "Bi", "Bi", "Te", "Te", "Ge", "Te", "Te", "Bi", "Bi", "Te", "Te", "Ge", "Te", "Te", "Bi", "Bi", "Te", "Te", "Ge", "Te", "Te", "Bi", "Bi", "Te", "Te", "Ge", "Te", "Te", "Bi", "Bi", "Te", "Te", "Ge", "Te", "Te", "Bi", "Bi", "Te", "Te"], "cell": [[11.389871, 0.0, 0.0], [-5.694936, 9.863917, 0.0], [0.0, 0.0, 35.849565]], "positions": [[7.322544, 1.409599, 7.000933], [4.879472, 0.939045, 8.753505], [5.69457, 3.287427, 10.616521], [7.324918, 1.404359, 12.461079], [4.892591, 0.926195, 14.213688], [6.507415, 5.636322, 7.000902], [4.069173, 5.168866, 8.752294], [4.878891, 7.518145, 10.611098], [6.509714, 5.642076, 12.470154], [4.054705, 5.156735, 14.230417], [3.254103, 2.817665, 7.001131], [0.813221, 2.346471, 8.752884], [1.627762, 4.698473, 10.620962], [3.247784, 2.820695, 12.469812], [0.812293, 2.34415, 14.2468], [0.000161, 0.000501, 7.0], [3.255573, 9.392996, 8.753914], [9.764867, 1.880114, 10.614717], [0.000962, -0.000151, 12.481411], [3.26811, 9.401707, 14.238255], [2.440165, 7.045433, 7.000839], [-0.001068, 6.576424, 8.748234], [0.812784, 8.924337, 10.619019], [2.438564, 7.044729, 12.477789], [0.003061, 6.577859, 14.248938], [-0.813379, 4.228295, 7.00087], [8.136578, 3.757433, 8.753014], [-2.440875, 6.10331, 10.616759], [-0.808724, 4.228912, 12.475373], [8.127057, 3.774763, 14.213899], [-1.626228, 8.453871, 7.000459], [-4.068143, 7.986464, 8.755236], [2.441704, 0.467798, 10.611102], [-1.628235, 8.450653, 12.475788], [-4.073065, 7.986551, 14.249078], [8.447005, 2.993857, 23.33826], [6.817202, 1.110013, 24.992905], [6.005339, 3.458156, 21.681624], [6.004606, 3.457054, 27.099501], [6.821203, 1.105902, 19.590542], [8.446075, 2.987629, 28.849103], [8.452087, 2.970817, 17.843615], [5.189987, 5.804209, 23.339112], [3.565629, 3.928578, 24.992576], [2.750114, 6.27974, 21.689898], [2.75108, 6.274688, 27.101297], [3.559123, 3.929002, 19.58065], [5.191684, 5.806553, 28.849356], [5.207621, 5.813008, 17.826629], [4.375625, 1.578835, 23.337416], [-2.945492, 9.564347, 24.990518], [1.940457, 2.048823, 21.683885], [1.937994, 2.049067, 27.101182], [-2.94959, 9.559523, 19.575692], [4.377382, 1.579444, 28.849565], [4.366248, 1.595852, 17.844308], [1.936847, 8.621743, 23.338804], [0.309107, 6.745953, 24.992598], [-0.506632, 9.093498, 21.686164], [-0.502527, 9.09579, 27.10067], [0.309503, 6.745305, 19.567574], [1.936903, 8.625003, 28.848719], [1.922709, 8.615812, 17.819192], [1.121907, 4.398233, 23.335902], [-0.50317, 2.516708, 24.991298], [-1.315989, 4.864508, 21.690157], [-1.316889, 4.86709, 27.101305], [-0.499834, 2.516499, 19.574595], [1.124222, 4.397493, 28.849171], [1.125488, 4.403818, 17.807665], [0.312487, 0.17122, 23.34481], [4.378707, 8.155809, 24.990572], [9.258913, 0.640581, 21.681585], [9.258156, 0.640625, 27.10021], [4.381292, 8.157264, 19.573497], [0.309909, 0.170031, 28.84884], [0.306156, 0.168696, 17.807143], [-2.129104, 7.213749, 23.338856], [7.632536, 5.336322, 24.992297], [6.817252, 7.68443, 21.680094], [6.818229, 7.685512, 27.101793], [7.631899, 5.344034, 19.580327], [-2.130224, 7.215269, 28.848878], [-2.125788, 7.214383, 17.809652]]}}, "notes_on_the_results": {"warnings": ["One barrier is too near zero for this method to settle the type of alignment."]}, "run_times": ["HSE06 bands of a free sheet in our DFT code, on 12×12 k-points, 2 runs (5 to 7 atoms): 20 to 44 s each on 16 vCPUs (Intel Xeon).", "HSE06 bands of a free sheet with spin–orbit coupling in our DFT code, on 12×12 k-points, 2 runs (5 to 7 atoms): 940 to 2,138 s each on 16 vCPUs (Intel Xeon).", "r²SCAN bands of a free sheet with spin–orbit coupling in our DFT code, on 24×24 k-points, 2 runs (5 to 7 atoms): 29 to 44 s each on 16 vCPUs (AMD EPYC, Intel Xeon).", "single point in r²SCAN+rVV10, in our DFT code, 3 runs (35 to 84 atoms): 26 to 73 s each on 16 vCPUs (AMD EPYC, Intel Xeon)."]}